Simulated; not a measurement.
{"formula": "KInZrF6", "space_group": "P-31c", "property": "effective masses", "method": {"name": "r²SCAN without spin–orbit coupling or phonons, as the bare bands' conductivity masses, averaged over each edge's carriers at 300 K", "program": "The DFT code and BoltzTraP2 26.3.1", "known_error": "In our tests against HSE06 with spin–orbit coupling, r²SCAN's mean masses were 8% off for the electrons of 12 semiconductors and 13% off for the holes of nine, which were mostly too light."}, "notes": ["A carrier's mass is the harmonic mean over directions.", "The distance to the next band is the least at one k-point, among the states within 0.1 eV of the edge.", "The remaining notes are on the crystal's structure and ground state.", "The gap of a halide in r²SCAN is typically 25 to 35% too narrow, by our tests."], "structure": {"cell": {"a": 6.529, "c": 9.232}, "sites": [["K", "2c", "1/3", "2/3", 0.25], ["In", "2b", 0, 0, 0], ["Zr", "2d", "2/3", "1/3", 0.25], ["F", "12i", 0.0737, 0.4099, 0.6297]], "relaxed_in": "r²SCAN", "starting_structure": "a calculated one from the Alexandria database"}, "values": {"electron_mass_mₑ": 0.89, "electron_masses_by_direction_mₑ": {"in the ab plane": 2.1, "along c": 0.42}, "electron_density_of_states_mass_mₑ": 1.1, "effective_density_of_conduction_states_at_300_K_per_cm3": 3.1e+19, "conduction_bottom_at": "Γ", "distance_to_the_next_conduction_band_eV": 1.13, "hole_mass_mₑ": 2.0, "hole_masses_by_direction_mₑ": {"in the ab plane": 3.5, "along c": 1.1}, "hole_density_of_states_mass_mₑ": 2.1, "effective_density_of_valence_states_at_300_K_per_cm3": 7.7e+19, "valence_top_at": "Γ", "distance_to_the_next_valence_band_eV": 0.43}, "ground_state": {"method": "r²SCAN", "program": "dft", "energy_above_hull_meV_per_atom": 87, "magnetic_order": "none"}, "run_times": {"this_property": ["r²SCAN single point with band energies (18 atoms, 24 k-points, bands at 32 k-points): 11 s on 4 vCPUs (Intel Xeon).", "r²SCAN single point with band energies, 4 runs (18 atoms, 24 k-points): from 18 s (bands at 167 k-points) to 32 s (bands at 320 k-points) on 16 vCPUs (Intel Xeon), summing to 90 s.", "BoltzTraP2, band interpolation and Boltzmann transport (18 atoms, 3 bands, 397 irreducible k-points): 3 s on 4 vCPUs (AMD EPYC).", "Together these used 25 vCPU-minutes."]}}